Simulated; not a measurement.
{"formula": "Ba5Fe3F19", "space_group": "I4/m", "property": "magnetic ground state among collinear orders", "method": {"name": "r²SCAN+U (U = 2.5 eV on Fe)", "program": "dft", "known_error": "On oxides and halides with a U in our tests, it told rightly whether a magnet has a net moment or is an antiferromagnet in 158 of 184, missed measured ordered moments by 0.3 μB on average, and gave an order to 10 of 11 that really have none. Its competing phases and elements may have used any of our builds. Put on one zero, their energies agreed within 0.13 meV per atom in nine of ten, but about one magnetic run in fifty ended in another state."}, "notes": ["The moments are spins alone, and a site's is that within a sphere whose radius is about 0.4 of its atom's shortest bond.", "A label such as Fe1 counts that element's sites, in the structure's order.", "In our tests on five chlorides and bromides, the gap in r²SCAN with a U was up to 1.5 eV too narrow. We have tested no fluoride, whose gap may be several eV too narrow."], "caution": "Some of these results are doubtful; see the notes after them.", "structure": {"cell": {"a": 14.827, "c": 7.717}, "sites": [["Ba", "4d", 0, 0.5, 0.25], ["Ba", "8h", 0.0535, 0.2158, 0], ["Ba", "8h", 0.2554, 0.4241, 0], ["Fe", "4e", 0, 0, 0.2517], ["Fe", "8h", 0.1779, 0.6589, 0], ["F", "2a", 0, 0, 0], ["F", "2b", 0, 0, 0.5], ["F", "8h", 0.0757, 0.3825, 0], ["F", "8h", 0.1152, 0.5442, 0], ["F", "8h", 0.2308, 0.2451, 0], ["F", "16i", 0.0531, 0.8821, 0.2353], ["F", "16i", 0.0905, 0.6977, 0.1743], ["F", "16i", 0.1025, 0.243, 0.3309]], "relaxed_in": "r²SCAN+U (U = 2.5 eV on Fe)", "starting_structure": "a guess, made by putting other elements into another crystal's structure, and relaxing or resizing it with learned potentials"}, "values": {"magnetic_order": "antiferromagnetic", "kind_of_order_is_decided_in_this_method": false, "net_moment_μB_per_formula_unit": 0.0, "site_moments_μB": {"Fe1": [4.05, -4.05], "Fe2": [4.07, -4.07], "F4": [0.08, -0.08], "F5": [0.09, -0.09], "F6": [0.1, -0.1], "F7": [0.09, -0.09], "F8": [0.09, -0.09]}, "list_of_orders": [{"order": "the ground state's order (spins opposed in all of the Fe1–Fe1 pairs at 3.83 Å, all at 3.88 Å, none of the Fe2–Fe2 pairs at 5.17 Å and all at 6.32 Å)", "energy_meV_per_magnetic_atom": -20}, {"order": "spins opposed in all of the Fe1–Fe1 pairs at 3.83 Å, all at 3.88 Å, none of the Fe2–Fe2 pairs at 5.17 Å and half at 6.32 Å", "energy_meV_per_magnetic_atom": -20}, {"order": "spins opposed in all of the Fe1–Fe1 pairs at 3.83 Å, all at 3.88 Å, half of the Fe2–Fe2 pairs at 5.17 Å and half at 6.32 Å", "energy_meV_per_magnetic_atom": -20}, {"order": "parallel spins", "energy_meV_per_magnetic_atom": 0}]}, "ground_state": {"method": "r²SCAN+U", "program": "dft", "energy_above_hull_meV_per_atom": 0}, "notes_on_the_results": {"notes": ["By their coarse meshes of k-points, the list's energies can be several meV off.", "The magnetic order is undecided, since the lowest states are too close to rank with confidence. One of them has a net moment of 5.0 μB per formula unit, and the values are for another. Spins are opposed in all of the Fe1–Fe1 pairs at 3.83 Å and in all at 3.88 Å. The pairs that F bridges at over 140° are Fe–F–Fe at 3.83 Å (180°) and 3.88 Å (180°), all opposed.", "This is the lowest state found from 17 collinear starts. The list's distances and energies, per Fe, are from rougher runs with fewer k-points, on the structure relaxed from parallel spins. With the full k-points, and relaxed only where that promised a gain, this state lies 20 meV per Fe below parallel spins. Relaxing this order promised next to no gain, so its structure is the one to which the parallel start relaxed. The list leaves out further states, from −20 up."]}}